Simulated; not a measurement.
{"formula": "Rb2PuO2F4", "space_group": "C2/m", "property": "magnetic ground state among collinear orders", "method": {"name": "r²SCAN", "program": "dft", "known_error": "On compounds of Ce, Yb and the actinides in our tests, it told rightly whether a magnet has a net moment or is an antiferromagnet in 29 of 41, and gave moments to 30 of 43 that have no magnetic order."}, "notes": ["The moments are spins alone, and a site's is that within a sphere whose radius is about 0.4 of its atom's shortest bond.", "The values with spin–orbit coupling rest on a further run, with no atom moved and the spins started along c. All the others leave it out. A small change in an actinide's spin doesn't show that the coupling matters little.", "A partly filled 5f shell has several states in r²SCAN, and a calculation can end in one that is up to 0.1 eV per atom above the lowest, with another gap and another ranking of the magnetic orders.", "The moments on plutonium are the spins alone, without the orbital moment, which opposes the spin and is usually as large or larger. The real moments on plutonium, and their order, may be quite different, or they may vanish.", "r²SCAN puts the filled 5f levels of plutonium too high and the empty ones too low, so the real gap may be much wider than r²SCAN's, as it was by 1.5 to 2 eV in our tests of three dioxides."], "caution": "Some of these results are doubtful; see the notes after them.", "values": {"magnetic_order": "ferromagnetic", "kind_of_order_is_decided_in_this_method": false, "net_moment_μB_per_formula_unit": 2.0, "magnetisation_T": 0.15, "site_moments_μB": {"Pu": 1.65, "O": -0.1}, "with_spin_orbit": {"sizes_of_spin_moments_μB": {"Pu": 1.52}, "net_spin_moment_μB_per_formula_unit": 1.87}, "without_it_on_the_same_k_points": {"sizes_of_spin_moments_μB": {"Pu": 1.65}, "net_spin_moment_μB_per_formula_unit": 2.0}, "list_of_orders": [{"order": "spins opposed in none of the Pu–Pu pairs at 4.71 Å, half at 6.18 Å and none at 6.47 Å", "energy_meV_per_magnetic_atom": 0.0}, {"order": "spins opposed in none of the Pu–Pu pairs at 4.71 Å, half at 6.18 Å and all at 6.47 Å", "energy_meV_per_magnetic_atom": 0.0}, {"order": "parallel spins", "energy_meV_per_magnetic_atom": 0}, {"order": "spins opposed in none of the Pu–Pu pairs at 4.71 Å, 1/4 at 6.18 Å and half at 6.47 Å", "energy_meV_per_magnetic_atom": 0.0}, {"order": "spins opposed in all of the Pu–Pu pairs at 4.71 Å, none at 6.18 Å and none at 6.47 Å", "energy_meV_per_magnetic_atom": 0.1}]}, "structure": {"cell": {"a": 10.528, "b": 6.467, "c": 4.708, "beta": 88.86}, "sites": [["Rb", "4i", 0.3403, 0, 0.298], ["Pu", "2a", 0, 0, 0], ["O", "4i", 0.1304, 0, 0.7576], ["F", "8j", 0.0976, 0.2531, 0.2193]], "relaxed_in": "r²SCAN", "starting_structure": "a calculated one, made by putting other elements into a structure from the Materials Project or the Crystallography Open Database and relaxing it with the learned potential PET-OMat"}, "ground_state": {"method": "r²SCAN", "program": "dft", "energy_above_hull_meV_per_atom": 0}, "notes_on_the_results": {"notes": ["By their coarse meshes of k-points, the list's energies can be several meV off.", "The lowest orders that were compared lie within 1 meV per magnetic atom of each other, so in this method the crystal would order only below about 10 K, if at all, unless other pairs of spins couple more strongly.", "The magnetic order is undecided, since the lowest states are too close to rank with confidence. One of them has opposed spins and no net moment, and the values are for another.", "This is the lowest state found from ten collinear starts. The list's distances and energies, per Pu, are from rougher runs with fewer k-points, on the structure relaxed from parallel spins. With the full k-points, and relaxed only where that promised a gain, the best other state lies within 0.1 meV per Pu of it. The list leaves out further states, from 0.0 up."]}}